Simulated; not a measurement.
{"formula": "MnIn(BO3)2", "space_group": "P-1", "property": "quasiparticle band gap", "method": {"name": "G₀W₀ from r²SCAN, without phonons or spin–orbit coupling, but for the values that name the coupling", "program": "VASP 6.6.1", "known_error": "In our tests on 16 magnetic insulators of 3d metals, G₀W₀ from r²SCAN missed the measured gap, mostly an optical one, by 0.35 eV on average and by 1.1 at worst, and was usually too narrow."}, "notes": ["The d orbitals of Mn are filled as in the ground state, but neither r²SCAN nor G₀W₀ has a U.", "Whether the gap is direct is judged in the zone of the magnetic cell, which is twice as large as the crystal's primitive cell and folds its bands.", "Excitations within a partly filled d shell can absorb light far below this gap.", "VASP gives the quasiparticle levels, in the ground state's magnetic order, and our own scripts extrapolate them in k-points and basis and interpolate them between k-points.", "The remaining notes are on the crystal's structure and ground state.", "r²SCAN+U can choose the wrong magnetic order, or give one to a crystal that really has none."], "caution": "Some of these results are doubtful; see the notes after them.", "values": {"band_gap_eV": 3.0, "gap_type": "indirect, but nearly direct", "least_direct_gap_eV": 3.04, "numerical_error_eV": 0.17, "band_gap_with_spin_orbit_eV": 3.0, "band_gap_in_r²SCAN_eV": 1.25, "quasiparticle_weight_at_valence_top": 0.72, "quasiparticle_weight_at_conduction_bottom": 0.72}, "structure": {"cell": {"a": 4.661, "b": 4.73, "c": 5.626, "alpha": 89.87, "beta": 66.55, "gamma": 62.04}, "sites": [["Mn", "1a", 0, 0, 0], ["In", "1g", 0, 0.5, 0.5], ["B", "2i", 0.4956, 0.7575, 0.2366], ["O", "2i", 0.2042, 0.0363, 0.2335], ["O", "2i", 0.2166, 0.2231, 0.7641], ["O", "2i", 0.4985, 0.4699, 0.2517]], "relaxed_in": "r²SCAN+U (U = 1.7 eV on Mn)", "starting_structure": "a calculated one from the Alexandria database"}, "ground_state": {"method": "r²SCAN+U", "program": "our DFT code", "energy_above_hull_meV_per_atom": 10, "band_gap_eV": 1.6, "magnetic_order": "antiferromagnetic"}, "notes_on_the_results": {"notes": ["Other k-points, in another valley or along a flat band, lie so near an edge in energy that whether the gap is direct is too close to tell.", "By their charge within the atoms' spheres, the states at the top are 54% Mn d and 33% O p, and those at the bottom 58% Mn d and 27% O p. In these runs r²SCAN's own gap is 1.25 eV, and these two states lie 1.30 eV apart in it. The electrons' permittivity ε∞, in the RPA on r²SCAN's orbitals, is 4.0 on the finest mesh. The quasiparticles' weights Z are 0.72 at the top and 0.72 at the bottom.", "Convergence: meshes of 8 and 12 k-points, with the screening and the empty bands cut off at 100 eV, put the two edge states 3.21 eV apart. Extrapolating the mesh changes that by −0.01 eV, and extrapolating the basis by −0.19 eV. These steps are numerical, and only their sum is G₀W₀'s gap. The basis's effect was found on a coarse mesh, in the chemical cell with parallel spins, with cutoffs of up to 400 eV, and carried to these states by a fit on their orbitals. The gap's numerical error is about ±0.17 eV, mostly from the basis.", "With spin–orbit coupling and the spins along c, the gap is 3.00 eV. The shifts are those of like states in self-consistent r²SCAN+U, at the edges' k-points and others near them in energy. That run has a U of 4 eV, starts from the collinear filling of the d orbitals, and tries no other."]}, "run_times": {"this_property": ["Our DFT code, r²SCAN+U single point with band energies (20 atoms, 216 k-points, bands at 4 k-points, spin-polarised): 16 s on 16 vCPUs (Intel Xeon)."]}}